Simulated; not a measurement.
{"formula": "CsBiBr4", "space_group": "P2_1/c", "property": "Bader charges", "method": {"name": "r²SCAN+rVV10, with Bader's analysis of the density", "program": "our DFT code", "known_error": "In our tests on over 100 crystals, our DFT code's and VASP's mean charges of an element differed by 0.01 e in the median, and by about 0.3 e at most, in perchlorates, where our DFT code's match a calculation with all the electrons."}, "notes": ["Sites are numbered by element in the order of the structure's list, and are given only where an element's atoms differ by 0.05 e or more.", "A Bader charge is not an oxidation state: in a salt it's usually smaller, and in an alloy it also counts how the atoms share the space.", "Our own script averages the atoms' charges, and gives any maximum of the density on a bond between two like atoms of a non-metal or metalloid to those atoms.", "The values leave out spin–orbit coupling.", "The remaining notes are on the crystal's structure and ground state.", "Without spin–orbit coupling, the gap in r²SCAN+rVV10 of a compound of Pb, Bi or Po can be far wider than the real one, as it is in PbTe and Bi₂Te₃.", "With spin–orbit coupling a gap in r²SCAN+rVV10 is usually too narrow, so it needn't be nearer the real one than the gap without."], "caution": "The crystal's structure or ground state is in some doubt; see the notes after the results.", "values": {"mean_charges_e": {"Cs": 0.87, "Bi": 1.51, "Br": -0.6}, "charges_of_unlike_sites_e": {"Br1": -0.56, "Br2": -0.57, "Br3": -0.6, "Br4": -0.65}, "mean_basin_volumes_Å3": {"Cs": 40.6, "Bi": 22.3, "Br": 41.2}}, "structure": {"cell": {"a": 10.563, "b": 7.856, "c": 11.62, "beta": 107.01}, "sites": [["Cs", "4e", 0.2507, 0.2463, 0.4348], ["Bi", "4e", 0.2903, 0.7382, 0.2001], ["Br", "4e", 0.086, 0.518, 0.1597], ["Br", "4e", 0.1366, 0.4804, 0.6484], ["Br", "4e", 0.3254, 0.7341, 0.9535], ["Br", "4e", 0.4496, 0.0814, 0.7422]], "relaxed_in": "r²SCAN+rVV10", "starting_structure": "a calculated one from the Alexandria database"}, "ground_state": {"method": "r²SCAN+rVV10", "program": "our DFT code", "energy_above_hull_meV_per_atom": 44, "magnetic_order": "none"}, "notes_on_the_results": {"notes": ["The remaining notes are on the crystal's structure and ground state.", "The crystal's relaxation moved far from the starting structure."]}, "run_times": {"this_property": ["Our DFT code, r²SCAN+rVV10 single point with Bader charges (24 atoms, 48 k-points): 37 s on 16 vCPUs (Intel Xeon)."]}}